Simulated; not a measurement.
{"formula": "BiNiO3", "space_group": "P-1", "property": "electric field gradients and quadrupole couplings", "method": {"name": "r²SCAN+U (U = 2.4 eV on Ni)", "program": "our DFT code", "known_error": "In our tests on 74 crystals, none a known magnet or with a U, 83 quadrupole couplings lay typically 10% from the measured ones, but small ones can be far off, and in four salts with nearly degenerate d orbitals Fe's Mössbauer splittings were mostly 1.6 to 3 times too large."}, "notes": ["The gradients are for atoms at rest. Vzz is the tensor's principal value of largest size. A coupling is the size of eQVzz/h, for the isotope's tabulated quadrupole moment Q (Stone, IAEA, INDC(NDS)-0833, 2021, and for Bi arXiv:2503.19488). A site's number counts its element's sites in the structure's order. The gradients are calculated with harder PAW data than usual, which can change the gradients at elements other than Bi by about a tenth.", "Spin–orbit coupling is left out, which can move the gradients at and beside Bi. In our tests it moved some heavy elements' by next to nothing, and Bi's in Bi₂Se₃ by over half.", "The gradient at Ni1, Ni2, Ni3 and Ni4 is less sure than the known error says. In our repeats of gradients over 0.3 × 10²¹ V/m² that passed our other checks, our DFT code's and VASP's sizes differed by over a quarter at 17 of 48 sites of Ni and 12 of 44 of Ir, against 4% of all others.", "The gradients are those of the magnetic state, whose order, uneven filling of the orbitals or slight distortion can give a site a gradient or an asymmetry that the structure's symmetry forbids. Where it makes a site's atoms differ, the largest is given. An NQR line leaves out the hyperfine field of that order, which would split it.", "The remaining notes are on the crystal's structure and ground state.", "The measured crystal that matches it was made under high pressure, and may be only metastable at normal pressure.", "In our tests on oxides of divalent Mn or Ni, the gap in r²SCAN with a U was mostly too narrow, by up to 1.8 eV.", "r²SCAN+U can choose the wrong magnetic order, or give one to a crystal that really has none."], "caution": "Some of these results are doubtful; see the notes after them.", "values": {"sites": {"Bi1": {"Vzz_1e21_V_per_m2": -37.4, "asymmetry": 0.52, "Vzz_axis": "at 16° to its shortest bond (to O)", "isotope": "209Bi", "quadrupole_coupling_size_MHz": 382, "highest_NQR_line_MHz": 62.3}, "Bi2": {"Vzz_1e21_V_per_m2": 29.2, "asymmetry": 0.22, "Vzz_axis": "at 76° to its shortest bond (to O)", "isotope": "209Bi", "quadrupole_coupling_size_MHz": 297, "highest_NQR_line_MHz": 49.4}, "Ni1": {"Vzz_1e21_V_per_m2": -2.67, "asymmetry": 0.06, "isotope": "61Ni", "quadrupole_coupling_size_MHz": 10.5, "highest_NQR_line_MHz": 5.23}, "Ni2": {"Vzz_1e21_V_per_m2": 4.33, "asymmetry": 0.94, "isotope": "61Ni", "quadrupole_coupling_size_MHz": 17.0, "highest_NQR_line_MHz": 9.64}, "Ni3": {"Vzz_1e21_V_per_m2": 8.5, "asymmetry": 0.05, "isotope": "61Ni", "quadrupole_coupling_size_MHz": 33.3, "highest_NQR_line_MHz": 16.7}, "Ni4": {"Vzz_1e21_V_per_m2": 2.75, "asymmetry": 0.42, "isotope": "61Ni", "quadrupole_coupling_size_MHz": 10.8, "highest_NQR_line_MHz": 5.54}, "O1": {"Vzz_1e21_V_per_m2": 11.4, "asymmetry": 0.56, "isotope": "17O", "quadrupole_coupling_size_MHz": 7.05, "highest_NQR_line_MHz": 2.01}, "O2": {"Vzz_1e21_V_per_m2": -2.85, "asymmetry": 0.26, "isotope": "17O", "quadrupole_coupling_size_MHz": 1.76, "highest_NQR_line_MHz": 0.522}, "O3": {"Vzz_1e21_V_per_m2": 8.36, "asymmetry": 0.62, "isotope": "17O", "quadrupole_coupling_size_MHz": 5.18, "highest_NQR_line_MHz": 1.46}, "O4": {"Vzz_1e21_V_per_m2": 11.6, "asymmetry": 0.43, "isotope": "17O", "quadrupole_coupling_size_MHz": 7.16, "highest_NQR_line_MHz": 2.08}, "O5": {"Vzz_1e21_V_per_m2": 4.69, "asymmetry": 0.21, "isotope": "17O", "quadrupole_coupling_size_MHz": 2.9, "highest_NQR_line_MHz": 0.863}, "O6": {"Vzz_1e21_V_per_m2": 6.91, "asymmetry": 0.46, "isotope": "17O", "quadrupole_coupling_size_MHz": 4.28, "highest_NQR_line_MHz": 1.24}}}, "structure": {"cell": {"a": 5.403, "b": 5.666, "c": 7.734, "alpha": 92.12, "beta": 90.05, "gamma": 91.71}, "sites": [["Bi", "2i", 0.0087, 0.5548, 0.2311], ["Bi", "2i", 0.4891, 0.0594, 0.2773], ["Ni", "1a", 0, 0, 0], ["Ni", "1b", 0, 0, 0.5], ["Ni", "1e", 0.5, 0.5, 0], ["Ni", "1h", 0.5, 0.5, 0.5], ["O", "2i", 0.1434, 0.0349, 0.7494], ["O", "2i", 0.1659, 0.328, 0.0306], ["O", "2i", 0.2151, 0.2699, 0.4128], ["O", "2i", 0.317, 0.8342, 0.0859], ["O", "2i", 0.3281, 0.8126, 0.4565], ["O", "2i", 0.3933, 0.5781, 0.7589]], "relaxed_in": "r²SCAN+U (U = 2.4 eV on Ni)", "starting_structure": "a calculated one from the Open Quantum Materials Database"}, "ground_state": {"method": "r²SCAN+U", "program": "our DFT code", "energy_above_hull_meV_per_atom": 26, "magnetic_order": "ferrimagnetic"}, "notes_on_the_results": {"notes": ["By Löwdin's projections, Bi1's p orbital along the axis of Vzz holds 0.60 electrons, and the two across it 0.53 each on average; Bi2's p orbital along the axis of Vzz holds 0.55 electrons, and the two across it 0.58 each on average. These counts move charge from anions to cations, so they compare only between sites with like neighbours, and to about 0.03 electron. In our tests an imbalance of under 0.2 electron followed the gradient poorly.", "Where the asymmetry is near 1, Vzz's sign and axis say little.", "The remaining notes are on the crystal's structure and ground state.", "The crystal's relaxation began in space group Pnma with 20 atoms in the primitive cell, and didn't keep that symmetry.", "Its opposed Ni moments are equal, as in an antiferromagnet, and it counts as ferrimagnetic only because no symmetry relates their sites."]}, "run_times": {"this_property": ["Our DFT code, r²SCAN+U single point with electric field gradients (20 atoms, 168 k-points, spin-polarised, 800 eV cutoff): 2.0 min on 16 vCPUs (AMD EPYC).", "Our DFT code, r²SCAN+U single point (20 atoms, 168 k-points, spin-polarised): 74 s on 16 vCPUs (AMD EPYC).", "Together these used 52 vCPU-minutes."]}}